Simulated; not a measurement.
{"formula": "La2RhZn2", "space_group": "C2/m", "property": "plasma frequency and Fermi velocity", "method": {"name": "r²SCAN", "program": "Our DFT code and BoltzTraP2 26.3.1", "known_error": "In our tests on 28 metals, its plasma frequencies missed the measured ones by 13% in the median and were mostly too high, most of all in the magnets Fe and FeSn, at 1.7 and 2.6 times the measured."}, "notes": ["BoltzTraP2 interpolated the bands from 2017 irreducible k-points. The sums over the Fermi surface are at 300 K, without spin–orbit coupling. The plasma frequency is Drude's, unscreened. All electrons are taken to have one mean free path λ, which isn't calculated. Correlations that make electrons heavier are left out."], "structure": {"cell": {"a": 11.487, "b": 3.957, "c": 12.104, "beta": 117.52}, "sites": [["La", "4i", 0.0762, 0, 0.36], ["La", "4i", 0.2097, 0, 0.1215], ["Rh", "4i", 0.2747, 0, 0.6975], ["Zn", "4i", 0.3826, 0, 0.414], ["Zn", "4i", 0.4902, 0, 0.1127]], "relaxed_in": "r²SCAN", "starting_structure": "a calculated one from the Alexandria database"}, "values": {"plasma_frequency_eV": 3.03, "rms_fermi_velocity_1e5_m_per_s": 3.49, "resistivity_times_mean_free_path_1e-16_ohm_m2": 19.9, "lowest_plasma_frequency_eV": 2.64, "highest_plasma_frequency_eV": 3.29, "resistivity_times_mean_free_path_along_best_axis_1e-16_ohm_m2": 17.4, "resistivity_times_mean_free_path_along_worst_axis_1e-16_ohm_m2": 25.7}, "ground_state": {"method": "r²SCAN", "program": "our DFT code", "energy_above_hull_meV_per_atom": 19, "magnetic_order": "none"}, "repeats": [{"of": "a sum over the Fermi surface", "report": ["Fermi surface at 300 K, on the structure that our DFT code relaxed, by BoltzTraP2 on VASP's bands in r²SCAN without spin–orbit coupling.", "The plasma frequency is 3.30 eV along b, 3.12 at 17° from a and 2.64 at 17° from the normal to the ab plane, with a root mean square of 3.03. The root-mean-square velocity is 3.49 × 10⁵ m/s. On its own k-mesh and at 300 K, this sum has 0.70 states per eV and atom at the Fermi level.", "With one mean free path for all electrons, the resistivity times that path is 17.4 × 10⁻¹⁶ Ω m² along b, 18.4 at 9° from [10−1] and 25.7 at 6° from [101], with a harmonic mean of 19.9.", "Each run chooses its own uniform k-mesh, which here has 7,776 points, so part of any difference from another run may be the mesh's."], "run_times": {"this_calculation": ["BoltzTraP2, band interpolation and Boltzmann transport, 4 runs (10 atoms, 7 bands): from 3 s (96 irreducible k-points) to 22 s (2,017 irreducible k-points) on 4 vCPUs (AMD EPYC), summing to 32 s."]}}], "notes_on_the_results": {"notes": ["The plasma frequency is 3.29 eV along b, 3.12 at 17° from a and 2.64 at 17° from the normal to the ab plane, with a root mean square of 3.03. On their own k-mesh, these sums have 0.70 states per eV and atom at the Fermi level.", "The resistivity times λ is 17.4 × 10⁻¹⁶ Ω m² along b, 18.4 at 9° from [10−1] and 25.7 at 6° from [101], with a harmonic mean of 19.9."]}, "run_times": {"this_property": ["Our DFT code, r²SCAN single point with band energies, 8 runs (10 atoms, 200 k-points): from 14 s (bands at 96 k-points) to 40 s (bands at 1,009 k-points) on 16 vCPUs (AMD EPYC), summing to 4.0 min.", "BoltzTraP2, band interpolation and Boltzmann transport, 4 runs (10 atoms, 7 bands): from 3 s (96 irreducible k-points) to 18 s (2,017 irreducible k-points) on 4 vCPUs (AMD EPYC), summing to 31 s.", "Together these used 67 vCPU-minutes."]}}